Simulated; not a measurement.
{"formula": "AuInSe2", "space_group": "I-42m", "property": "Seebeck coefficient against doping and temperature", "of": {"carriers": "electrons"}, "method": {"name": "Boltzmann equation at a constant relaxation time, on r²SCAN's bands with spin–orbit coupling and without rVV10", "program": "The DFT code and BoltzTraP2 26.3.1", "known_error": "In our only tests with gaps over 1 eV in r²SCAN, on three oxides and TiCoSb, whose gaps reach 2.2 eV, it fell short of all 14 measured coefficients, typically by a third."}, "notes": ["BoltzTraP2 interpolated the bands from 205 k-points that symmetry leaves distinct, and misses further points near the edges by about 1 meV.", "Each mass is that of one parabolic band with as many electrons and the same conductivity or Seebeck coefficient.", "The values without an axis are for grains of all orientations side by side.", "While one sign of carrier conducts, the coefficient depends on how the relaxation time changes with energy, and not on its length. The second set of values has scattering in proportion to the density of states, which in doped crystals missed measurements by more, nearly always falling short, and sometimes had the wrong sign.", "Doping only moves the Fermi level in the static crystal's bands, which is crude at 10²¹ per cm³. Phonon drag and polarons are left out, and whether the crystal can be so doped or so heated isn't calculated.", "The remaining notes are on the crystal's structure and ground state.", "The gap in r²SCAN+rVV10 is typically 20 to 30% too narrow, by our tests.", "With spin–orbit coupling a gap in r²SCAN+rVV10 is usually too narrow, so it needn't be nearer the real one than the gap without."], "caution": "Some of these results are doubtful; see the notes after them.", "structure": {"cell": {"a": 5.805, "c": 13.158}, "sites": [["Au", "4e", 0, 0, 0.1083], ["In", "4d", 0, 0.5, 0.25], ["Se", "8i", 0.2061, 0.2061, 0.3745]], "relaxed_in": "r²SCAN+rVV10", "starting_structure": "a calculated one from the Open Quantum Materials Database"}, "values": {"net_doping_per_cm3": [1e+18, 1e+19, 1e+20, 1e+21], "seebeck_coefficient_microvolt_per_K": {"300 K": [-383, -196, -80, -34], "600 K": [-504, -312, -163, -66], "900 K": [-594, -399, -225, -93]}, "seebeck_coefficient_with_scattering_by_density_of_states_microvolt_per_K": {"300 K": [-326, -143, -13, -1], "600 K": [-416, -222, -60, -4], "900 K": [-481, -285, -108, -12]}, "seebeck_coefficient_by_axis_microvolt_per_K": {"a": {"300 K": [-383, -196, -81, -37], "600 K": [-506, -314, -166, -73], "900 K": [-600, -405, -232, -102]}, "c": {"300 K": [-382, -195, -78, -28], "600 K": [-500, -308, -156, -48], "900 K": [-583, -387, -212, -69]}}, "conductivity_over_relaxation_time_1e18_per_ohm_m_s": {"300 K": [0.062, 0.61, 5.2, 39], "600 K": [0.055, 0.54, 4.9, 36], "900 K": [0.048, 0.47, 4.4, 32]}, "conductivity_over_relaxation_time_by_axis_1e18_per_ohm_m_s": {"a": {"300 K": [0.061, 0.6, 5.1, 40], "600 K": [0.054, 0.54, 4.9, 38], "900 K": [0.048, 0.48, 4.5, 35]}, "c": {"300 K": [0.065, 0.63, 5.3, 35], "600 K": [0.057, 0.56, 4.9, 31], "900 K": [0.047, 0.47, 4.3, 27]}}, "undoped_seebeck_coefficient_microvolt_per_K": {"900 K": -474}, "undoped_seebeck_coefficient_with_scattering_by_density_of_states_microvolt_per_K": {"900 K": -897}, "undoped_seebeck_coefficient_by_axis_microvolt_per_K": {"a": {"900 K": -803}, "c": {"900 K": -52}}, "undoped_conductivity_over_relaxation_time_1e18_per_ohm_m_s": {"900 K": 0.00019}, "undoped_conductivity_over_relaxation_time_by_axis_1e18_per_ohm_m_s": {"a": {"900 K": 0.00016}, "c": {"900 K": 0.00025}}, "undoped_carriers_of_each_sign_per_cm3": {"900 K": 2900000000000000.0}, "fermi_level_above_the_conduction_band_bottom_eV": {"300 K": [-0.05, 0.02, 0.16, 0.4], "600 K": [-0.16, -0.04, 0.12, 0.39], "900 K": [-0.31, -0.13, 0.07, 0.36]}, "conductivity_mass_in_electron_masses": {"300 K": [0.45, 0.46, 0.55, 0.73], "600 K": [0.51, 0.52, 0.58, 0.79], "900 K": [0.59, 0.6, 0.64, 0.88]}, "seebeck_mass_in_electron_masses": {"300 K": [0.42, 0.43, 0.6, 1.1], "600 K": [0.54, 0.56, 0.74, 1.1], "900 K": [0.73, 0.74, 0.85, 1.1]}, "highest_power_factor_over_relaxation_time_1e10_W_per_m_K2_s": {"300 K": 6.5, "600 K": 19, "900 K": 32}, "doping_at_that_power_factor_per_cm3": {"300 K": 4e+20, "600 K": 4e+20, "900 K": 5e+20}, "seebeck_coefficient_at_that_power_factor_microvolt_per_K": {"300 K": -62, "600 K": -103, "900 K": -133}, "with_a_coefficient_of_at_least_100_microvolt_per_K": {"highest_power_factor_over_relaxation_time_1e10_W_per_m_K2_s": {"300 K": 2.7}, "doping_at_that_power_factor_per_cm3": {"300 K": 5e+19}, "seebeck_coefficient_at_that_power_factor_microvolt_per_K": {"300 K": -101}}, "gap_of_these_bands_eV": 1.71}, "ground_state": {"method": "r²SCAN+rVV10", "program": "dft", "energy_above_hull_meV_per_atom": 16, "magnetic_order": "none"}, "notes_on_the_results": {"notes": ["The bands have a gap of 1.71 eV, against a gap of 1.82 eV without spin–orbit coupling.", "Within 0.3 eV of their bottom, the conduction bands have minima at Γ (one valley) and at the zone-boundary point k = (0.5, 0.5, 0) (2 valleys, 0.19 eV higher). Here k is in the reciprocal axes of the conventional cell. Valleys with a barrier of under 15 meV between them count as one.", "The undoped values hang on the gap, and the coefficient above all on the assumption that electrons and holes have the same relaxation time. At 900 K they hold only for a perfect crystal, since a real one's defects can outnumber so few carriers. At 900 K the coefficient can be tens of μV/K off, since the sums count no state over 18 kT from the Fermi level. At 300 and 600 K the gap is too wide for the sums to give them.", "The highest power factor is sought among the dopings of 10¹⁷ to 10²¹ per cm³ that give the coefficient the carriers' own sign, and leave the Fermi level within 0.5 eV of the gap. At 300 K its coefficient is under 100 μV/K in size, so the carriers' own conduction of heat would leave a poor thermoelectric."]}, "run_times": {"this_property": ["r²SCAN single point, 2 runs (8 atoms): 8 s (75 k-points) and 14 s (200 k-points) on 4 vCPUs (AMD EPYC).", "r²SCAN single point with band energies, 3 runs (8 atoms, 75 k-points): from 10 s (bands at 11 k-points) to 52 s (bands at 50 k-points) on 4 vCPUs (AMD EPYC), summing to 93 s.", "r²SCAN+SOC single point with band energies, 3 runs (8 atoms, 75 k-points): from 11 s (bands at 27 k-points) to 31 s (bands at 119 k-points) on 16 vCPUs (AMD EPYC), summing to 68 s.", "BoltzTraP2, band interpolation and Boltzmann transport (8 atoms, 20 bands, 205 irreducible k-points): 6 s on 4 vCPUs (AMD EPYC).", "BoltzTraP2, band interpolation and search for valleys (8 atoms, 20 bands, 205 irreducible k-points): 3 s on 4 vCPUs (AMD EPYC).", "Together these used 26 vCPU-minutes."]}}